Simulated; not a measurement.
{"formula": "La2Ni3ZnGa4", "space_group": "P-4m2", "property": "optical response and colour of a metal", "method": {"name": "r²SCAN", "program": "dft", "known_error": "In our tests on 21 metals, its reflectance near 633 nm missed the measured one by 4 percentage points in the median, but by 19 to 28 in copper, TiN and AuAl₂, and in an earlier test by 38 in VN."}, "notes": ["The spectrum is that of independent particles, without local fields or spin–orbit coupling. The free electrons' damping isn't calculated, but taken as 0.1 eV. The transitions between bands are smeared by 0.1 eV, and their lifetimes, which would smooth peaks and dips, are left out.", "A reflectance is a flat surface's at normal incidence, and the colour is that of its mirror reflection in daylight. They and ε are means over polarisations. The film is free-standing and has that mean ε, and the sunlight is AM1.5G. The sphere is far smaller than the wavelength, and a value for a range is a mean over photon energy.", "r²SCAN misplaces the f levels of La, so the transitions from or to them are unreliable.", "The lowest plasmon is taken as the first energy at which ε₁ rises through zero with an ε₂ under 2, or under 5 if that zero is sharp. The strongest peak of energy loss can lie far higher. Over 8 eV ε₁ often grazes zero, so the plasmon can be many eV wide, and another zero could have counted. Its energy hasn't been tested against measurement."], "values": {"unscreened_plasma_energy_of_free_electrons_eV": 4.15, "least_unscreened_plasma_energy_over_polarisations_eV": 3.02, "polarisation_of_plasmon_and_onset": "across c", "lowest_plasmon_eV": 13.34, "interband_onset_eV": null, "reflectance_percent": {"450 nm": 47, "550 nm": 52, "633 nm": 60, "650 nm": 61}, "permittivity_at_633_nm": {"ε1": -6.8, "ε2": 14}, "interband_ε2": {"0.5 eV": 78, "0.75 eV": 47, "1 eV": 29, "1.25 eV": 21, "1.5 eV": 23, "2 eV": 14, "3 eV": 12, "5 eV": 7.3}, "plasmonic_quality_−ε1/ε2_at_633_nm": 0.47, "colour_CIELAB": {"L*": 78, "a*": 5, "b*": 6, "C*": 8}, "sunlight_absorbed_by_an_opaque_piece_percent": 38, "daylight_through_a_10_nm_film_percent": 34, "width_of_hyperbolic_range_eV": 0.0, "absorption_of_a_small_sphere_in_water_um2_per_um3": {"400 to 700 nm": 21, "700 to 1350 nm": 5.5}, "mean_interband_ε2_from_800_to_2500_nm": 35}, "structure": {"cell": {"a": 4.232, "c": 9.983}, "sites": [["La", "2g", 0, 0.5, 0.2531], ["Ni", "1a", 0, 0, 0], ["Ni", "2g", 0, 0.5, 0.6239], ["Zn", "1b", 0.5, 0.5, 0], ["Ga", "1c", 0.5, 0.5, 0.5], ["Ga", "1d", 0, 0, 0.5], ["Ga", "2g", 0, 0.5, 0.8664]], "relaxed_in": "r²SCAN", "starting_structure": "a calculated one from the Alexandria database"}, "ground_state": {"method": "r²SCAN", "program": "dft", "energy_above_hull_meV_per_atom": 35, "magnetic_order": "none"}, "notes_on_the_results": {"notes": ["The free electrons' plasma energy is 4.15 eV (4.6 across c and 3.0 along c). The plasmon is given for light polarised across c, where the crystal conducts best. That polarisation's ε₁ first rises through zero at 3.71 eV, but with an ε₂ of 7.4 that is too damped to count as a plasmon. The lowest zero that is sharp, or has little loss, is the plasmon at 13.34 eV.", "Up to 8 eV, the mean ε₂ of the transitions between bands has a local peak of 10 at 4.6 eV. For light polarised across c, the ε₂ of the transitions between bands is already over 1 at 0.3 eV, the lowest energy that is looked at, so no onset is given. A clear window, in which it stays under 1 just above the plasmon, is looked for only where the plasmon lies under 5 eV.", "At 633 nm, depending on the polarisation, it reflects 61% across c and 57% along c, a contrast of 3 points by the unrounded values.", "Between 0.5 and 5 eV, a small sphere of it in water absorbs with its most prominent peak at 3.68 eV, where its cross-section for each volume is 47 μm² per μm³ and ε is −1.8 + 7.1i for the polarisation that absorbs most. By 5 eV that cross-section has risen further, to 69. The sphere's plasmon needs ε₁ near −3.5 and a small ε₂.", "From 2.36 eV to 3.00 eV, ε₁ is negative for one polarisation and positive for another, and that is the widest of several such stretches. But to count as hyperbolic it has to be larger in size than ε₂ in both, and no such range is 0.05 eV wide. Within that stretch it comes nearest at 2.57 eV, where ε is −2.4 + 11i across c and 2.3 + 11i along c."]}, "run_times": {"this_property": ["r²SCAN single point with independent-particle optics (10 atoms, 300 k-points, 75-point k-mesh for the optics, 166 bands, k·p interpolation between the k-points): 3.0 min on 4 vCPUs (Intel Xeon)."]}}